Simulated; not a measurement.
{"formula": "Sr2CoIr", "space_group": "R3m", "property": "Mössbauer parameters", "of": {"nucleus": "193Ir"}, "method": {"name": "r²SCAN+rVV10", "program": "dft", "known_error": "These runs use the DFT code's usual PAW data, as the ground state did."}, "notes": ["The hyperfine field rests on the calculated magnetic order, leaves out its orbital and dipolar parts, which can be as large, and isn't given as a value. It has hardly been tested at this nucleus, and may be several times off.", "Spin–orbit coupling is left out, which can move the gradients at and beside Ir. In our tests it moved some heavy elements' by next to nothing, and Bi's in Bi₂Se₃ by over half.", "The gradients are those of the magnetic state, whose order, uneven filling of the orbitals or slight distortion can give a site a gradient or an asymmetry that the structure's symmetry forbids.", "The remaining notes are on the crystal's structure and ground state.", "r²SCAN puts the magnetic metals Cr, Fe and Co too low in energy beside many of their compounds, so one that has been made can seem unstable, most of all where that element is among its competing phases.", "r²SCAN+rVV10 can give a metal moments that are too large, or that the real one lacks, and can choose the wrong order."], "caution": "The crystal's structure or ground state is in some doubt; see the notes after the results.", "values": {"sites": {"Ir": {"isomer_shift_mm_per_s": 2.4, "quadrupole_splitting_mm_per_s": 0.41, "Vzz_1e21_V_per_m2": 2.69, "asymmetry": 0, "Vzz_axis": "along c", "contact_hyperfine_field_T": null}}}, "structure": {"cell": {"a": 4.109, "c": 24.706}, "sites": [["Sr", "3a", 0, 0, 0], ["Sr", "3a", 0, 0, 0.1713], ["Co", "3a", 0, 0, 0.4189], ["Ir", "3a", 0, 0, 0.7524]], "relaxed_in": "r²SCAN+rVV10", "starting_structure": "a calculated one from the Alexandria database"}, "ground_state": {"method": "r²SCAN+rVV10", "program": "dft", "energy_above_hull_meV_per_atom": 47, "magnetic_order": "antiferromagnetic"}, "notes_on_the_results": {"notes": ["The parameters are for atoms at rest. Velocities are for the γ ray of 73 keV. The splitting has the sign of eQVzz, for the ground level's tabulated quadrupole moment Q of +751 mb (Stone, IAEA, INDC(NDS)-0833, 2021).", "At Ir the calculation gives a contact hyperfine field of size 38.1 T.", "By Löwdin's projections in the DFT code, Ir's d orbitals hold 8.14 electrons, and dxy + dx²−y² − (dxz + dyz)/2 − dz² is −0.19, with z along the axis of Vzz. These counts move charge from anions to cations, so they compare only between sites with like neighbours, and to about 0.03 electron. A positive imbalance makes Vzz more positive, but uneven p orbitals, which aren't counted, often outweigh it.", "The isomer shift is against Ir metal, from the density at the nucleus by a straight line that is fitted to the measured shifts of 7 sites. So few sites make the known error itself unsure, and five of them are complex ions, which we calculated in salts of our own choice.", "The remaining notes are on the crystal's structure and ground state.", "Against the structure on which the magnetic orders were first compared, the lowest one's relaxation strains the crystal by up to 2.1%."]}, "run_times": {"this_property": ["r²SCAN+rVV10 single point with electric field gradients (8 atoms, 1,600 k-points, spin-polarised): 80 s on 16 vCPUs (Intel Xeon).", "r²SCAN+rVV10 single point with electric field gradients on a coarser k-mesh as a check (8 atoms, 1,024 k-points, spin-polarised): 2.5 min on 4 vCPUs (Intel Xeon).", "r²SCAN+rVV10 single point (8 atoms, 1,024 k-points, spin-polarised): 57 s on 16 vCPUs (AMD EPYC).", "Together these used 47 vCPU-minutes."]}}